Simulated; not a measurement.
{"formula": "NiCu", "space_group": "R-3m", "property": "surface energy and work function", "of": {"face": "(0 0 0 1)", "termination": "Cu, with Ni at 2.05 Å beneath it as cut"}, "method": {"name": "r²SCAN on a slab", "program": "dft", "known_error": "In our r²SCAN tests on four faces of Fe and Ni, work functions were 0.25 to 1.0 eV too low, and Fe's mean surface energy matched measurement; other magnets' are untested."}, "notes": ["The slab was started in the crystal's magnetic order, and no other was tried at the face.", "The surface stress is rough: in our test on one face of a metal, it went from 0.8 to 1.9 N/m with the mesh and the thickness.", "The moments are sizes, for each element's outermost atoms, however deep those lie. Each is within a sphere whose radius is about 0.4 of its atom's shortest bond, so a change in that bond at the face changes the value by that alone.", "The cut breaks 56.0 Cu–Cu (2.53 Å) bonds per nm², for the two new faces together.", "The slab is bare and stoichiometric. A learned potential (PET-OMat) chose its cut and starting positions, from which r²SCAN relaxed it. A reconstruction may have been missed, and no other thickness was tried.", "The remaining notes are on the crystal's structure and ground state.", "r²SCAN can give a metal moments that are too large, or that the real one lacks, and can choose the wrong order."], "caution": "The crystal's structure or ground state is in some doubt; see the notes after the results.", "values": {"surface_energy_J_per_m2": 1.6, "work_function_eV": 4.93, "tensile_surface_stress_averaged_over_directions_N_per_m": 2.0, "outer_atoms_move_out_from_slab_middle_A": {"Cu": -0.01}, "moment_within_spheres_of_topmost_atoms_μB": {"Ni": 0.72}, "their_moment_within_spheres_in_the_crystal_μB": {"Ni": 0.7}}, "structure": {"cell": {"a": 2.488, "c": 24.491}, "sites": [["Ni", "6c", 0, 0, 0.1265], ["Cu", "6c", 0, 0, 0.376]], "relaxed_in": "r²SCAN", "starting_structure": "a calculated one from the Alexandria database", "slab": {"atoms": 8, "thickness_A": 16.3, "surface_cell": {"a": 2.49, "b": 2.49, "gamma": 120.0}}}, "ground_state": {"method": "r²SCAN", "program": "dft", "energy_above_hull_meV_per_atom": 30, "magnetic_order": "antiferromagnetic", "kind_of_order_is_decided_in_this_method": false}, "notes_on_the_results": {"notes": ["The remaining notes are on the crystal's structure and ground state.", "The magnetic order is undecided, since the lowest states are too close to rank with confidence."]}, "run_times": {"this_property": ["The learned potential PET-OMat, first guess at the structure, which DFT may not use (8 atoms): 11 s on 4 vCPUs (AMD EPYC).", "The learned potential PET-OMat, screening and relaxations of candidate slabs, 3 runs (at most 96 atoms): from 54 s (1 face) to 80 s (13 faces) on 16 vCPUs, summing to 3.2 min.", "r²SCAN relaxation in a fixed cell, 4 runs (spin-polarised, cell with vacuum, 4 steps): from 16 s (8 atoms, 225 k-points) to 3.1 min (40 atoms, 45 k-points) on 16 vCPUs (Intel Xeon), summing to 9.1 min.", "r²SCAN single point (8 atoms, 484 k-points, spin-polarised, cell with vacuum): 76 s on 4 vCPUs (Intel Xeon).", "r²SCAN single point, 6 runs (spin-polarised): from 56 s (8 atoms, 2,728 k-points) to 6.7 min (40 atoms, 88 k-points, cell with vacuum) on 16 vCPUs, summing to 24 min.", "Together these used 9.7 vCPU-hours.", "These runs were for 4 cuts of its faces together."]}}